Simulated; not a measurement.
{"formula": "Mn2VGe", "space_group": "Fm-3m", "property": "magnetic ordering temperature, exchange couplings and magnons", "method": {"name": "r²SCAN linear response, with a classical Monte Carlo", "program": "The DFT code and UppASD 6.0.2"}, "notes": ["The spins are turned slightly, with all the electrons free to relax, and the energy is mapped on E = −Σ J e·e over pairs of unit vectors, so a positive J favours parallel spins.", "The Curie–Weiss temperature is much rougher than an ordering temperature, and can have the wrong sign where couplings compete.", "A coupling's neighbours are the number of such pairs that an atom of its first site has, on average.", "The remaining notes are on the crystal's structure and ground state.", "r²SCAN can give a metal moments that are too large, or that the real one lacks, and can choose the wrong order.", "r²SCAN's large moments on Mn made several metals' volumes over 5% too large in our tests."], "caution": "Some of these results are doubtful; see the notes after them.", "structure": {"cell": {"a": 6.057}, "sites": [["Mn", "8c", 0.25, 0.25, 0.25], ["V", "4a", 0, 0, 0], ["Ge", "4b", 0.5, 0.5, 0.5]], "relaxed_in": "r²SCAN", "starting_structure": "a calculated one from the Materials Project"}, "values": {"curie_temperature_K": 1840, "mean_field_temperature_K": 2450, "curie_weiss_temperature_K": -2540, "model_keeps_the_order": true, "magnon_bandwidth_meV": 1010, "spin_wave_stiffness_meV_Å2": 854, "exchange_stiffness_pJ_per_m": 30, "mean_spins_with_what_they_induce_μB": {"Mn": 3.49, "V": 2.04}, "chief_couplings": [{"pair": "Mn–V", "distance_Å": 2.62, "neighbours": 4, "spins": "opposed", "J_meV": -85.0}, {"pair": "Mn–V", "distance_Å": 5.02, "neighbours": 12, "spins": "opposed", "J_meV": -13.0}, {"pair": "Mn–V", "distance_Å": 6.6, "neighbours": 12, "spins": "opposed", "J_meV": -2.5}, {"pair": "Mn–Mn", "distance_Å": 3.03, "neighbours": 6, "spins": "parallel", "J_meV": 40.9}, {"pair": "Mn–Mn", "distance_Å": 4.28, "neighbours": 12, "spins": "parallel", "J_meV": -31.3}, {"pair": "Mn–Mn", "distance_Å": 5.25, "neighbours": 4, "spins": "parallel", "J_meV": 10.7}, {"pair": "Mn–Mn", "distance_Å": 5.25, "neighbours": 4, "spins": "parallel", "J_meV": -9.5}, {"pair": "V–V", "distance_Å": 6.06, "neighbours": 6, "spins": "parallel", "J_meV": 4.8}]}, "ground_state": {"method": "r²SCAN", "program": "dft", "energy_above_hull_meV_per_atom": 0, "magnetic_order": "ferrimagnetic"}, "notes_on_the_results": {"notes": ["In this calculation it is a metal.", "All of one atom's couplings add up to: Mn +341, V +1000 meV. In such a sum each counts as positive where it favours this order. The model fades them out between 12 and 24 Å, and each sum is of the faded ones, though the chief couplings are given whole. In the model, parallel spins lie 679 meV per spin above this order, with the structure held.", "In the model this order is stable against every small turn, so no spiral, canting or other order lies lower.", "Couplings that oppose this order cancel 42% of those that favour it. The Monte Carlo's figure is sensitive to errors in that share. In a ferrimagnet the Curie–Weiss temperature describes only the susceptibility far above the transition, and says little about the transition itself.", "The magnons are from linear spin-wave theory without anisotropy. The higher magnons would be broadened by the electrons' spin flips.", "The response is on a k-mesh of 1,728 points, with a smearing of 0.1 eV.", "A metal's distant couplings converge slowly. In our test on 142 metals of up to 16 atoms, by the force theorem, a k-mesh 1.5 times as fine, with the couplings faded out by 36 Å, changed the mean-field temperature by a median 1%. It changed those stiffnesses and magnon speeds that we would give as values by a median 3%, and one in ten by over 14%, and it reversed the order's stability against small turns in 9 of the metals."]}, "run_times": {"this_property": ["r²SCAN single point (4 atoms, 7×7×7 k-mesh, spin-polarised, light settings): 5 s on 4 vCPUs (AMD EPYC).", "r²SCAN single point with exchange couplings (4 atoms, 12×12×12 k-mesh, spin-polarised): 4.3 min on 4 vCPUs (Intel Xeon).", "UppASD, classical Heisenberg Monte Carlo temperature scan with the model's ground state and spin waves (3 spins and 4,805 couplings per cell, supercells of some thousands of spins): 14 min on 4 vCPUs (Intel Xeon).", "Together these used 72 vCPU-minutes."]}}